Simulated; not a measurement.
{"formula": "WNiP", "space_group": "P-62m", "property": "surface energy and work function", "of": {"face": "(0 0 0 1)", "terminations": ["W3P, with Ni3P2 at 1.89 Å beneath it as cut", "Ni3P2, with W3P at 1.88 Å beneath it as cut"]}, "method": {"name": "r²SCAN on a slab", "program": "dft", "known_error": "In our r²SCAN tests, work functions were 0.2 eV too low on average and up to 0.7 (37 faces of 16 crystals), and five elements' mean surface energies within 21% of measurement; compounds' are untested."}, "notes": ["The slab has no spin, so any moment that Ni would take up at the face is left out.", "The surface stress is rough: in our test on one face of a metal, it went from 0.8 to 1.9 N/m with the mesh and the thickness.", "The cut breaks 31.0 W–Ni (2.70 to 2.82 Å), 20.7 W–P (2.57 Å) and 10.3 Ni–P (2.39 Å) bonds per nm², for the two new faces together.", "The slab's two sides differ, so its energy and stress are their means, and any pair of numbers is in the order of the terminations.", "The slab is bare and stoichiometric. A learned potential (PET-OMat) chose its cut and starting positions, from which r²SCAN relaxed it, with its middle held. A reconstruction may have been missed, and no other thickness was tried.", "The values leave out spin–orbit coupling."], "caution": "Some of these results are doubtful; see the notes after them.", "structure": {"cell": {"a": 5.79, "c": 3.769}, "sites": [["W", "3f", 0.4144, 0, 0], ["Ni", "3g", 0.7473, 0, 0.5], ["P", "1a", 0, 0, 0], ["P", "2d", "1/3", "2/3", 0.5]], "relaxed_in": "r²SCAN", "starting_structure": "a calculated one from the Materials Project", "slab": {"atoms": 54, "thickness_A": 11.3, "surface_cell": {"a": 5.79, "b": 10.03, "gamma": 90.0}}}, "values": {"mean_surface_energy_J_per_m2": 2.13, "work_function_eV": [4.85, 4.87], "mean_tensile_surface_stress_averaged_over_directions_N_per_m": 3.1, "outer_atoms_move_out_from_slab_middle_A": [{"W": {"least": -0.14, "greatest": 0.37}, "P": {"least": 0.36, "greatest": 0.75}}, {"Ni": -0.14, "P": 0.03}]}, "ground_state": {"method": "r²SCAN", "program": "dft", "energy_above_hull_meV_per_atom": 52, "magnetic_order": "none"}, "notes_on_the_results": {"notes": ["Relaxing forms new W–P bonds of 2.45 Å in place of severed ones, and doubles the face's cell.", "It moves W atoms by up to 1.3 Å, so the values are of a face that has rearranged, and may no longer end as it was cut.", "The remaining notes are on the crystal's structure and ground state.", "Learned potentials relaxed some other structures of this formula and put them higher, and DFT didn't calculate them, so one may still be lower."]}, "run_times": {"this_property": ["The learned potential PET-OMat, first guess at the structure, which DFT may not use (9 atoms): 9 s on 4 vCPUs (AMD EPYC).", "The learned potential PET-OMat, screening and relaxations of candidate slabs, 3 runs (at most 112 atoms): from 60 s (1 face) to 3.7 min (12 faces) on 16 vCPUs, summing to 5.8 min.", "r²SCAN relaxation in a fixed cell (45 atoms, 36 k-points, cell with vacuum, 6 steps): 1.9 min on 16 vCPUs (Intel Xeon).", "r²SCAN single point, 2 runs: 73 s (9 atoms, 1,856 k-points) and 5.4 min (45 atoms, 64 k-points, cell with vacuum) on 4 vCPUs.", "r²SCAN relaxation in a fixed cell, 3 runs (cell with vacuum): from 37 s (27 atoms, 70 k-points, 6 steps) to 4.1 min (54 atoms, 28 k-points, 13 steps) on 16 vCPUs (AMD EPYC), summing to 6.5 min.", "r²SCAN single point, 5 runs: from 39 s (27 atoms, 150 k-points, cell with vacuum) to 2.6 min (54 atoms, 80 k-points, cell with vacuum) on 16 vCPUs (AMD EPYC), summing to 6.9 min.", "r²SCAN single point (9 atoms, 1,950 k-points): 78 s on 4 vCPUs (AMD EPYC).", "Together these used 6.2 vCPU-hours.", "These runs were for 4 cuts of its faces together."]}}